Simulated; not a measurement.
{"formula": "Mg2SiO4", "space_group": "P-3m1", "property": "self-trapping of a carrier as a small polaron", "of": {"carrier": "electron"}, "method": {"name": "r²SCAN supercell at one k-point, searched from several distortions in PBEsol, with the carrier's self-interaction avoided by taking its energy from an orbital of the distorted, neutral cell and its forces from a run with a twentieth of it", "program": "VASP 6.6.1, with our DFT code for the permittivities", "known_error": "In 34 cases in oxides and halides, of which only three were free holes, it agreed with measurement on whether a carrier traps itself."}, "notes": ["A starting distortion around a single atom was calculated for Mg and Si, and for no other element.", "Only a few of the crystal's bonds and sites were distorted, so a trap elsewhere isn't ruled out.", "The remaining notes are on the crystal's structure and ground state.", "A real form can lie above another if it is made at high pressure or temperature. DFT can also misrank two forms, as r²SCAN puts rutile above anatase, and hcp Co above bcc.", "The gap in r²SCAN is typically 20 to 30% too narrow, by our tests."], "values": {"trapping_energy_eV": 0.0}, "structure": {"cell": {"a": 5.939, "c": 4.777}, "sites": [["Mg", "1a", 0, 0, 0], ["Mg", "3f", 0.5, 0, 0.5], ["Si", "2d", "1/3", "2/3", 0.073], ["O", "2d", "1/3", "2/3", 0.735], ["O", "6i", 0.1884, 0.8116, 0.2232]], "relaxed_in": "r²SCAN", "starting_structure": "a calculated one from the Materials Project"}, "ground_state": {"method": "r²SCAN", "program": "our DFT code", "energy_above_hull_meV_per_atom": 66, "magnetic_order": "none"}, "notes_on_the_results": {"notes": ["The supercell has 84 atoms, and its images lie 9.6 Å apart. In that cell, at one mean-value k-point, away from Γ, VASP relaxed four starting distortions with PBEsol, in which none bound the electron, and then the likeliest of them with r²SCAN. In r²SCAN, at that k-point, the undistorted cell's lowest empty orbital is 64% on O, 22% on Mg and 14% on Si, counting only what lies within spheres about the atoms, which would miss much of it if it is s-like.", "No self-trapped electron was found. From the likeliest starting structure it spread too far to count as localised in both functionals, even when the forces that it exerts on the atoms were artificially increased. So the trapping energy is given as 0. A large polaron, wider than the cell, isn't ruled out.", "The remaining notes are on the crystal's structure and ground state.", "The crystal lies 66 meV per atom above another structure of this formula, a measured one (COD 9014297) in space group Pnma."]}, "run_times": {"this_property": ["Our DFT code, r²SCAN single point (14 atoms, 80 k-points): 6 s on 4 vCPUs (AMD EPYC).", "Our DFT code, r²SCAN DFPT Γ-point phonons, permittivity and Born charges with their ground state (14 atoms, 80 k-points, further k-points of its own for the field's response): 19 s on 16 vCPUs (AMD EPYC).", "pydefect, finite-size charge corrections: 4 s on 4 vCPUs (Intel Xeon)."]}}